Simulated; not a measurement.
{"formula": "CrAu4Zn3", "space_group": "R-3m", "property": "orbital make-up of the electronic states", "method": {"name": "r²SCAN, with Löwdin's projections of the states", "program": "our DFT code", "known_error": "In our tests on 61 crystals, our DFT code and VASP agreed within 0.05 eV on a centre and 1 point on a share nine times in ten, but another choice of orbitals often changes a share by 10 to 60% of itself, and typically moves a centre by 0.1 eV, or by 0.3 for an early metal's d and 0.7 for a metal's p."}, "notes": ["Our DFT code projects the states on free atoms' orbitals, made orthogonal by Löwdin's method, and our own script averages over energy, so counts and shares are approximate.", "A shell's centre is the mean energy of the middle 80% of its filled states, over all its element's atoms, and its marks are the means around their 10% and 90% points. Its count includes its share of the bonds, so a formally empty shell has one too.", "In our tests against measurement (in arXiv:1505.05245 and arXiv:2007.11150), r²SCAN put the d states of Zn and Cd 1.6 to 3.2 eV too high.", "Energies are from the Fermi level, and states are counted down to −12 eV, or −17 for Cr 3d and Zn 3d. A shell may have gaps between its marks, so its centre is a mean and needn't be a level. Weight in a distant band can pull a mark far out, and the centre too.", "Densities of states are of both spins, and are converged to about 5%, except beside narrow peaks and in dips. Those at the Fermi level are averaged over about 0.1 eV, so beside a steep edge they take in its tail.", "These states are calculated without spin–orbit coupling, which would split Au 5d.", "The remaining notes are on the crystal's structure and ground state.", "r²SCAN puts the magnetic metals Cr, Fe and Co too low in energy beside many of their compounds, so one that has been made can seem unstable, most of all where that element is among its competing phases.", "r²SCAN can give a metal moments that are too large, or that the real one lacks, and can choose the wrong order."], "caution": "Some of these results are doubtful; see the notes after them.", "values": {"filled_shells": {"Cr 3d": {"electrons_per_atom": 5.1, "centre_eV": -1.79, "lower_mark_eV": -5.2, "upper_mark_eV": -0.7}, "Au 5d": {"electrons_per_atom": 9.8, "centre_eV": -5.09, "lower_mark_eV": -6.9, "upper_mark_eV": -3.6}, "Zn 3d": {"electrons_per_atom": 10.0, "centre_eV": -7.85, "lower_mark_eV": -8.2, "upper_mark_eV": -6.7}}, "states_at_the_fermi_level_per_eV_per_atom": 0.28, "mean_states_per_eV_per_atom_in_ranges_from_the_fermi_level": {"−1.5 to 0 eV": 0.48, "−0.3 to 0 eV": 0.29, "0 to 0.3 eV": 0.28, "0 to 1.5 eV": 0.29}, "shares_at_the_fermi_level_percent": {"Cr 3d": 22, "Au 5d": 10, "Zn 3d": 1, "the rest": 66}, "states_at_the_fermi_level_per_eV_per_atom_of_its_element": {"Cr 3d": 0.5, "Au 5d": 0.058, "Zn 3d": 0.005}}, "structure": {"cell": {"a": 4.47, "c": 22.045}, "sites": [["Cr", "3a", 0, 0, 0], ["Au", "6c", 0, 0, 0.1278], ["Au", "6c", 0, 0, 0.3792], ["Zn", "3b", 0, 0, 0.5], ["Zn", "6c", 0, 0, 0.2541]], "relaxed_in": "r²SCAN", "starting_structure": "a calculated one from the Alexandria database"}, "ground_state": {"method": "r²SCAN", "program": "our DFT code", "energy_above_hull_meV_per_atom": 27, "magnetic_order": "antiferromagnetic"}, "notes_on_the_results": {"notes": ["Within 1.5 eV of the Fermi level the density of states, per eV and atom and averaged over about 0.1 eV, is highest (0.81) at −1.30 eV. It stays above half of that from −2.08 to −0.78 eV, which reaches beyond those 1.5 eV. Within 1.5 eV of the Fermi level it is lowest (0.26) at +1.20 eV.", "The rest of the states lies in shells that aren't named, such as most elements' outer s, or in no orbital, as between the atoms. At the Fermi level it is so large that the named shells are a poor description. Most metals' empty p shells aren't projected on, so their neighbours' counts and shares take in part of that weight.", "The remaining notes are on the crystal's structure and ground state.", "In its magnetic order, a distortion strains the crystal by up to 2.4%, which is averaged out in the structure that is given."]}, "run_times": {"this_property": ["Our DFT code, r²SCAN single point with density of states (16 atoms, 200 k-points, 1,215-point k-mesh for the density of states, spin-polarised): 82 s on 16 vCPUs (AMD EPYC)."]}}